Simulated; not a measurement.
{"formula": "BaErCuS3", "space_group": "Cmcm", "property": "lattice thermal conductivity", "of": {"temperature_K": 600}, "method": {"name": "the phonons' Boltzmann equation with three-phonon, four-phonon and isotope scattering, and wave-like tunnelling between branches, on forces from r²SCAN", "program": "Our DFT code, phono3py 4.13 and FourPhonon 1.3, with our own scripts for the force constants", "known_error": "In our test of r²SCAN near 300 K on 7 crystals with such strongly damped phonons, it was typically a factor of 1.4 from the measured value, and mostly too low."}, "notes": ["The crystal is taken as perfectly ordered, and any mixing of its elements on one kind of site, as in a solid solution, would usually lower the conductivity, and greatly if their masses differ widely.", "The conductivity is a mean over directions, for the perfect lattice as it is at 0 K, whether or not that survives to this temperature.", "The force constants were fitted to the forces in 118 randomly displaced supercells, with Born charges found by perturbation theory in our DFT code with r²SCAN.", "The strongest bonds set the cubic forces' share, which says little of a loosely held atom.", "The carriers' medians are weighted by the heat that each mode carries, and that of the free path needn't be the product of the other two. These medians follow whichever modes still carry the heat, so more scattering can raise them.", "The carriers' speed along a direction is only its part that way, and the figures that name no direction are of the mean.", "Branches are counted from the lowest at each wavevector.", "The phonons' mesh has 750 wavevectors, and a listed mode's share of the heat is that of all its equivalent wavevectors together. The modes nearest Γ also stand for the longer waves that the mesh misses, so their shares, and those of the lowest frequencies, depend on the mesh. The four-phonon rates are sampled at random, so the lifetime and share of a mode that is scattered mostly that way can be far off.", "Tunnelling between branches is in the conductivity, and is left out of the shares of the heat and of the medians.", "The 4f levels of Er, which scatter phonons and hold heat in a real crystal, are left out.", "An element's sites are numbered in the order in which the structure lists them.", "Wavevectors q are in the reciprocal axes of the conventional cell. After ≡ comes the shortest equivalent one.", "Our tests of these vibrations against measurement had no crystal with a partly filled 4f shell in the core.", "The remaining notes are on the crystal's structure and ground state.", "Er is calculated as trivalent, with its 4f electrons held in the core, so their moment and levels are left out. Its PAW file is pslibrary's, regenerated with an added f projector that was set by agreement with VASP.", "r²SCAN puts Cu's and Ag's filled d levels too high, so such a compound's gap is typically 0.6 to 1.1 eV too narrow, and can close."], "caution": "Some of these results are doubtful; see the notes after them.", "structure": {"cell": {"a": 3.984, "b": 13.522, "c": 10.139}, "sites": [["Ba", "4c", 0, 0.256, 0.25], ["Er", "4a", 0, 0, 0], ["Cu", "4c", 0, 0.5322, 0.25], ["S", "4c", 0, 0.9351, 0.25], ["S", "8f", 0, 0.3696, 0.562]], "relaxed_in": "r²SCAN", "starting_structure": "a calculated one from the Materials Project"}, "values": {"conductivity_W_per_m_K": 1.4, "conductivity_by_axis_W_per_m_K": {"a": 1.9, "b": 0.93, "c": 1.2}, "isotopically_pure_conductivity_W_per_m_K": 1.4, "conductivity_in_100_nm_grains_W_per_m_K": 1.2, "conductivity_by_axis_within_one_100_nm_grain_W_per_m_K": {"a": 1.6, "b": 0.75, "c": 1.1}, "frequency_below_which_heat_is_carried_in_100_nm_grains_cm-1": {"50%": 61, "90%": 119}, "percent_of_heat_by_the_lowest_three_branches_in_100_nm_grains": 49, "lattice_thermal_diffusivity_mm2_per_s": 0.76, "isochoric_heat_capacity_MJ_per_m3_K": 1.79, "heat_carriers": {"median_free_path_nm": 9.6, "median_speed_km_per_s": 1.9, "median_lifetime_ps": 5.3, "percent_of_heat_capacity_that_carries_half_the_heat": 1.5}, "heat_carriers_along_the_best_direction": {"median_speed_km_per_s": 1.5, "median_lifetime_ps": 4.8, "percent_of_heat_capacity_that_carries_half_the_heat": 1.2}, "heat_carriers_along_the_worst_direction": {"median_speed_km_per_s": 1.5, "median_lifetime_ps": 7.7, "percent_of_heat_capacity_that_carries_half_the_heat": 0.28}, "frequency_below_which_heat_is_carried_cm-1": {"50%": 56, "90%": 111}, "percent_of_heat_by_frequency_cm-1": {"0 to 20": 13, "20 to 40": 25, "40 to 60": 17, "60 to 80": 20, "80 to 100": 12, "100 to 120": 4, "120 to 140": 3, "140 to 160": 0, "160 to 180": 0, "180 to 200": 0, "over 200": 5}, "percent_of_heat_by_branch": {"1": 14, "2": 16, "3": 25, "4": 6, "5": 9, "6": 5, "7 to 36": 25}, "modes_that_carry_the_most_heat": [{"branch": 3, "at": "q = (0, 1/5, 0)", "equivalent_wavevectors": 2, "frequency_cm-1": 20, "speed_km_per_s": 4.0, "lifetime_ps": 37, "percent_of_heat": 2.9}, {"branch": 3, "at": "q = (1/15, 0, 0)", "equivalent_wavevectors": 2, "frequency_cm-1": 26, "speed_km_per_s": 4.7, "lifetime_ps": 20, "percent_of_heat": 2.6}, {"branch": 2, "at": "q = (1/15, 1/5, 0)", "equivalent_wavevectors": 4, "frequency_cm-1": 18, "speed_km_per_s": 2.4, "lifetime_ps": 39, "percent_of_heat": 2.2}, {"branch": 3, "at": "q = (1/15, 0, 1/5)", "equivalent_wavevectors": 4, "frequency_cm-1": 37, "speed_km_per_s": 3.9, "lifetime_ps": 12, "percent_of_heat": 2.1}, {"branch": 3, "at": "q = (1/15, 1/5, 0)", "equivalent_wavevectors": 4, "frequency_cm-1": 34, "speed_km_per_s": 4.5, "lifetime_ps": 8.7, "percent_of_heat": 1.8}, {"branch": 3, "at": "q = (1/15, 1/5, 1/5)", "equivalent_wavevectors": 8, "frequency_cm-1": 41, "speed_km_per_s": 3.7, "lifetime_ps": 6.4, "percent_of_heat": 1.7}, {"branch": 3, "at": "q = (0, 0, 1/5)", "equivalent_wavevectors": 2, "frequency_cm-1": 30, "speed_km_per_s": 4.0, "lifetime_ps": 14, "percent_of_heat": 1.7}, {"branch": 2, "at": "q = (0, 0, 1/5)", "equivalent_wavevectors": 2, "frequency_cm-1": 16, "speed_km_per_s": 2.4, "lifetime_ps": 32, "percent_of_heat": 1.5}], "heat_capacity_weighted_anharmonic_linewidth_percent_of_frequency": 4.5, "that_linewidth_without_four_phonon_scattering_percent": 2.8, "cubic_forces_at_classical_thermal_displacements_percent_of_harmonic": 27, "four_phonon_percent_of_heat_carrying_phonons_scattering": 23, "tunnelling_percent_of_conductivity": 13}, "ground_state": {"method": "r²SCAN", "program": "our DFT code", "energy_above_hull_meV_per_atom": 0, "magnetic_order_without_4f_moments": "none"}, "notes_on_the_results": {"notes": ["The conductivity would be 37% higher without four-phonon scattering, and 1% lower in the relaxation-time approximation.", "Our own correction for the longest sound waves, which phono3py's mesh samples poorly, gives 9% of the conductivity.", "The grains' walls are taken to scatter every phonon. The conductivity in grains includes 0.17 W/(m K) of tunnelling, which was calculated again with the walls' scattering added to the modes' widths. The values by axis within one grain include tunnelling.", "Tunnelling isn't calculated again for the mean values without four-phonon scattering and with one isotope of each element, but is held at 0.17 W/(m K).", "By the fitted force constants, the lowest optical mode at Γ is 58 cm⁻¹, with 45% of its kinetic energy on Ba, 39% on Er and 11% on S; and the lowest mode of the waves that double the cell, at the zone-boundary point q = (1, 0, 0) ≡ (0, 1, 0), is 26 cm⁻¹, moving the atoms mostly along c, with 41% of its kinetic energy on Er, 30% on Ba, 19% on S (14% on S2) and 10% on Cu. Under 40 cm⁻¹ the fit can be off by tens of cm⁻¹, and can hide a weak instability. A mode can be low because its atoms are heavy, so these shares needn't show which atom is held most loosely.", "At 600 K its phonons are strongly damped. Heat then also shifts their frequencies, which is left out, and can change the value by a third or more.", "A separate calculation of its harmonic spectrum, by frozen waves, found no imaginary mode at its own wavevectors.", "The remaining notes are on the crystal's structure and ground state.", "Learned potentials relaxed some other structures of this formula and put them higher, and DFT didn't calculate them, so one may still be lower."]}, "run_times": {"this_property": ["Drawing of randomly displaced supercells: 2 s on 4 vCPUs (AMD EPYC).", "Our DFT code, r²SCAN single point, 98 runs: from 10 s (36 atoms, 12 k-points) to 45 s (60 atoms, 24 k-points) on 16 vCPUs (AMD EPYC), summing to 28 min.", "Our DFT code, r²SCAN single point, 24 runs: from 20 s (36 atoms, 2×2×2 k-mesh) to 29 s (36 atoms, 8 k-points) on 4 vCPUs (AMD EPYC), summing to 9.7 min.", "Our DFT code, r²SCAN DFPT permittivity and Born charges with their ground state (12 atoms, 81 k-points, 160-point k-mesh for the field's response in a reduced basis, 336-point k-mesh for the sum of the electric susceptibility): 2.8 min on 16 vCPUs (AMD EPYC).", "phono3py and FourPhonon, phonon Boltzmann transport with three-phonon scattering and randomly sampled four-phonon processes, after a fit of force constants to given forces (12 atoms, 750 three-phonon q-points): 6.0 min on 16 vCPUs (AMD EPYC).", "Together these used 10 vCPU-hours."]}}